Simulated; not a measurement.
{"formula": "C10H10CuN2O6P2", "space_group": "P-1", "property": "effective masses", "method": {"name": "r²SCAN+rVV10 without spin–orbit coupling or phonons, as the bare bands' conductivity masses, averaged over each edge's carriers at 300 K", "program": "The DFT code and BoltzTraP2 26.3.1"}, "notes": ["A carrier's mass is the harmonic mean over directions.", "The distance to the next band is the least at one k-point, among the states within 0.1 eV of the edge.", "A density-of-states mass is that of one band with both spins which would hold as many carriers.", "The moments are held in their order, which a real crystal may have lost at 300 K. Another order, even of nearly the same energy, can halve or double a heavy mass.", "Values are capped at 50 mₑ. A heavier mass is only rough, and the interpolation's noise can make it far too light.", "Coordinates of k are in the reciprocal axes of the conventional cell.", "The remaining notes are on the crystal's structure and ground state.", "r²SCAN binds monovalent Cu in oxides too weakly against divalent Cu and the metal, by about 0.1 eV for each Cu atom in our test against measurement. So it makes Cu₂O unstable against CuO and Cu, though the real one is stable.", "Without a U, the gap in r²SCAN+rVV10 of a compound with moments on an open d shell can be several times too narrow.", "r²SCAN+rVV10 can choose the wrong magnetic order, or give one to a crystal that really has none."], "caution": "Some of these results are doubtful; see the notes after them.", "values": {"electron_mass_mₑ": 21, "electron_masses_by_direction_mₑ": {"along a": 8.7, "at 11° from [01−1]": 42, "at 6° from [1−1−1]": "over 50"}, "electron_density_of_states_mass_mₑ": 7.4, "effective_density_of_conduction_states_at_300_K_per_cm3": 5.1e+20, "conduction_bottom_at": "zone-boundary point k = (0.5, 0, 0.5)", "distance_to_the_next_conduction_band_of_its_spin_eV": 0.01, "distance_to_the_conduction_bottom_of_the_other_spin_eV": 1.18, "hole_mass_mₑ": 17, "hole_masses_by_direction_mₑ": {"at 9° from a": 11, "at 10° from [01−1]": 14, "at 2° from [1−1−1]": "over 50"}, "hole_density_of_states_mass_mₑ": 6.7, "effective_density_of_valence_states_at_300_K_per_cm3": 4.3e+20, "valence_top_at": "Γ", "distance_to_the_next_valence_band_of_its_spin_eV": 0.01, "distance_to_the_valence_top_of_the_other_spin_eV": 0.16}, "structure": {"cell": {"a": 8.279, "b": 8.699, "c": 10.471, "alpha": 66.65, "beta": 69.83, "gamma": 70.95}, "sites": [["N", "2i", 0.1505, 0.1509, 0.0945], ["N", "2i", 0.1588, 0.5331, 0.1627], ["H", "2i", 0.1121, 0.2108, 0.475], ["H", "2i", 0.1518, 0.7664, 0.3522], ["H", "2i", 0.2208, 0.3049, 0.6823], ["H", "2i", 0.2347, 0.8658, 0.6332], ["H", "2i", 0.351, 0.2798, -0.0046], ["H", "2i", 0.3792, 0.6289, 0.0419], ["H", "2i", 0.4276, 0.2079, 0.4319], ["H", "2i", 0.453, 0.7929, 0.3238], ["H", "2i", 0.4335, 0.5791, 0.7896], ["H", "2i", 0.4432, 0.9441, 0.8606], ["Cu", "2i", 0.0064, 0.6862, 0.031], ["C", "2i", 0.0818, 0.421, 0.2827], ["C", "2i", 0.0935, 0.0098, 0.1917], ["C", "2i", 0.1751, 0.3027, 0.3815], ["C", "2i", 0.1999, 0.8789, 0.2752], ["C", "2i", 0.3133, 0.1648, 0.0772], ["C", "2i", 0.3278, 0.5336, 0.1395], ["C", "2i", 0.3517, 0.3009, 0.3568], ["C", "2i", 0.3685, 0.8939, 0.2589], ["C", "2i", 0.4258, 0.0392, 0.1579], ["C", "2i", 0.429, 0.4187, 0.2342], ["P", "2i", 0.1306, 0.989, 0.7975], ["P", "2i", 0.1494, 0.5544, 0.7035], ["O", "2i", 0.1419, 0.1551, 0.8024], ["O", "2i", 0.155, 0.4765, 0.8616], ["O", "2i", 0.1795, 0.8291, 0.9194], ["O", "2i", 0.209, 0.7176, 0.6155], ["O", "2i", 0.2448, 0.9722, 0.6474], ["O", "2i", 0.2537, 0.4192, 0.6223]], "relaxed_in": "r²SCAN+rVV10", "starting_structure": "a measured one from the Crystallography Open Database"}, "ground_state": {"method": "r²SCAN+rVV10", "program": "dft", "energy_above_hull_meV_per_atom": 215, "magnetic_order": "ferromagnetic", "kind_of_order_is_decided_in_this_method": false}, "notes_on_the_results": {"notes": ["Electrons, whose edge lies at the zone-boundary point k = (0.5, 0, 0.5): 8.74 mₑ along a, 41.7 at 11° from [01−1] and 190 at 6° from [1−1−1], with a harmonic mean of 20.9. Their density-of-states mass, that of one band with both spins which would hold as many carriers as all their valleys do, is 7.43 mₑ. At the edge's own wavevector, the next band of its spin lies 0.05 eV higher. Among the states within 0.1 eV of the edge, that vertical distance falls to about 0.01 eV. The other spin's edge lies about 1.18 eV higher.", "Holes, whose edge lies at Γ: 11.1 mₑ at 9° from a, 14.4 at 10° from [01−1] and 72 at 2° from [1−1−1], with a harmonic mean of 17.3. Their density-of-states mass, that of one band with both spins which would hold as many carriers as all their valleys do, is 6.69 mₑ. At the edge's own wavevector, the next band of its spin lies 0.05 eV lower. Among the states within 0.1 eV of the edge, that vertical distance falls to about 0.01 eV. The other spin's edge lies about 0.16 eV lower.", "The gap of these bands, 1.91 eV, is well under HSE06's, 4.31, but HSE06 can overstate the gaps of such compounds, so either may be the nearer.", "The remaining notes are on the crystal's structure and ground state.", "The magnetic order is undecided, since the lowest states are too close to rank with confidence.", "The gap depends on the order: in r²SCAN+rVV10 and on the same k-points, another state, with opposed spins and no net moment, has a gap that is 0.07 eV wider."], "on_the_method": {"known_error": "We have no test on magnets or on crystals of molecules or on bands as narrow as its electrons' and holes', whose masses depend strongly on the functional, and whose real carriers often hop as small polarons."}}, "run_times": {"this_property": ["r²SCAN+rVV10 single point with band energies, 4 runs (62 atoms, 96 k-points, spin-polarised): from 55 s (bands at 50 k-points) to 7.0 min (bands at 320 k-points) on 16 vCPUs, summing to 17 min.", "BoltzTraP2, band interpolation and Boltzmann transport (62 atoms, 6 bands, 84 irreducible k-points): 3 s on 4 vCPUs (AMD EPYC).", "Together these used 4.5 vCPU-hours."]}}